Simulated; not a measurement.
{"formula": "InSn5", "space_group": "Cmmm", "property": "electric field gradients and quadrupole couplings", "method": {"name": "r²SCAN", "program": "dft", "known_error": "In our tests on 74 crystals, 83 quadrupole couplings of various elements lay typically 10% from the measured ones, and within 25% four times in five, though small ones can be far off."}, "notes": ["The gradients are for atoms at rest. Vzz is the tensor's principal value of largest size. A coupling is the size of eQVzz/h, for the isotope's tabulated quadrupole moment Q (Stone, IAEA, INDC(NDS)-0833, 2021). A site's number counts its element's sites in the structure's order.", "Spin–orbit coupling is left out, which can move the gradients at and beside In and Sn. In our tests it moved some heavy elements' by next to nothing, and Bi's in Bi₂Se₃ by over half.", "The remaining notes are on the crystal's structure and ground state.", "r²SCAN puts grey tin, the reference for Sn, about 0.1 eV per atom too far below white tin, the metal (against the real difference in Mehl et al., arXiv:2010.07168). So a metal's formation energy can be about 0.1 eV too high for each Sn atom, as our fit to measured intermetallics also finds, with a wide scatter. That changes its energy above the hull only where elemental Sn is a competing phase."], "caution": "Some of these results are doubtful; see the notes after them.", "structure": {"cell": {"a": 4.212, "b": 15.694, "c": 4.917}, "sites": [["In", "2a", 0, 0, 0], ["Sn", "2c", 0.5, 0, 0.5], ["Sn", "4i", 0, 0.3316, 0], ["Sn", "4j", 0, 0.1647, 0.5]], "relaxed_in": "r²SCAN", "starting_structure": "a calculated one from the Alexandria database"}, "values": {"sites": {"In": {"Vzz_1e21_V_per_m2": 3.27, "asymmetry": 0.45, "Vzz_axis": "along b", "isotope": "115In", "quadrupole_coupling_size_MHz": 61.0, "highest_NQR_line_MHz": 10.0}, "Sn1": {"Vzz_1e21_V_per_m2": -3.95, "asymmetry": 0.9}, "Sn2": {"Vzz_1e21_V_per_m2": 4.38, "asymmetry": 0.93}, "Sn3": {"Vzz_1e21_V_per_m2": 3.55, "asymmetry": 0.88}}}, "ground_state": {"method": "r²SCAN", "program": "dft", "energy_above_hull_meV_per_atom": 199, "magnetic_order": "none"}, "notes_on_the_results": {"notes": ["At In, a coarser mesh of k-points changes the gradient by 14%.", "By Löwdin's projections, In's p orbital along the axis of Vzz holds 0.54 electrons, and the two across it 0.57 each on average. These counts move charge from anions to cations, so they compare only between sites with like neighbours, and to about 0.03 electron. In our tests an imbalance of under 0.2 electron followed the gradient poorly.", "At Sn1, Sn2 and Sn3, a coarser mesh of k-points may change the gradient by up to a quarter, or by 0.04 × 10²¹ V/m² where it is small.", "Where the asymmetry is near 1, Vzz's sign and axis say little.", "The remaining notes are on the crystal's structure and ground state.", "Started from a learned potential's guess instead, DFT relaxes the crystal into another form, with space group Cmmm and 28.08 Å³ per atom, which is 7 meV per atom lower, and which the energy above the hull doesn't count."]}, "run_times": {"this_property": ["r²SCAN single point with electric field gradients (6 atoms, 2,496 k-points): 11 s on 16 vCPUs (AMD EPYC).", "r²SCAN single point with electric field gradients (6 atoms, 1,120 k-points): 22 s on 4 vCPUs (AMD EPYC).", "r²SCAN single point (6 atoms, 540 k-points): 53 s on 4 vCPUs (Intel Xeon).", "Together these used 7.9 vCPU-minutes."]}}